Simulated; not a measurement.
{"formula": "Ca3Mg2Pd3", "space_group": "P6_3/mcm", "property": "plasma frequency and Fermi velocity", "method": {"name": "r²SCAN", "program": "The DFT code and BoltzTraP2 26.3.1", "known_error": "In our tests on 28 metals, its plasma frequencies missed the measured ones by 13% in the median and were mostly too high, most of all in the magnets Fe and FeSn, at 1.7 and 2.6 times the measured."}, "notes": ["BoltzTraP2 interpolated the bands from 832 irreducible k-points. The sums over the Fermi surface are at 300 K, without spin–orbit coupling. The plasma frequency is Drude's, unscreened. All electrons are taken to have one mean free path λ, which isn't calculated. Correlations that make electrons heavier are left out."], "structure": {"cell": {"a": 8.408, "c": 5.849}, "sites": [["Ca", "6g", 0.2675, 0, 0.25], ["Mg", "4d", "1/3", "2/3", 0], ["Pd", "6g", 0.5967, 0, 0.25]], "relaxed_in": "r²SCAN", "starting_structure": "a calculated one from the Alexandria database"}, "values": {"plasma_frequency_eV": 3.36, "rms_fermi_velocity_1e5_m_per_s": 4.75, "resistivity_times_mean_free_path_1e-16_ohm_m2": 22.5, "lowest_plasma_frequency_eV": 3.13, "highest_plasma_frequency_eV": 3.78, "resistivity_times_mean_free_path_along_best_axis_1e-16_ohm_m2": 17.8, "resistivity_times_mean_free_path_along_worst_axis_1e-16_ohm_m2": 26.0}, "ground_state": {"method": "r²SCAN", "program": "dft", "energy_above_hull_meV_per_atom": 54, "magnetic_order": "none"}, "notes_on_the_results": {"notes": ["The plasma frequency is 3.13 eV in the ab plane and 3.78 along c, with a root mean square of 3.36. On their own k-mesh, these sums have 0.43 states per eV and atom at the Fermi level.", "The resistivity times λ is 26.0 × 10⁻¹⁶ Ω m² in the ab plane and 17.8 along c, with a harmonic mean of 22.5."]}, "run_times": {"this_property": ["r²SCAN single point with band energies, 9 runs (16 atoms, 175 k-points): from 7 s (bands at 35 k-points) to 83 s (bands at 832 k-points) on 16 vCPUs, summing to 4.2 min.", "BoltzTraP2, band interpolation and Boltzmann transport, 5 runs (16 atoms): from 7 s (8 bands, 35 irreducible k-points) to 21 s (7 bands, 832 irreducible k-points) on 4 vCPUs (AMD EPYC), summing to 57 s.", "Together these used 70 vCPU-minutes."]}}